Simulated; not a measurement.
{"formula": "Y(SeH)Se", "space_group": "Pmn2_1", "property": "one free layer's structure and bands, and the energy to peel it off the crystal", "method": {"name": "r²SCAN+rVV10, with HSE06 for the gap that is marked so", "program": "dft", "known_error": "In our tests its exfoliation energies lay within the wide scatter of measurements for three crystals and 35% under the one measurement for a fourth, the gaps of 11 monolayers were on average a fifth narrower than tunnelling spectra give on a substrate (which itself narrows them), and the ionisation energies of three dichalcogenides were within 0.15 eV of the usual values on a substrate, so that with the narrow gaps their affinities came out 0.4 to 0.6 eV too large, while wide-gap BN's ionisation energy was 1.5 eV too small. Those tests were all without HSE06."}, "notes": ["X lies along the layer's a, and Y along its b.", "The layer's values leave out spin–orbit coupling.", "The shortest contact between the crystal's layers is H–Se.", "The layer was relaxed with about 14 Å of vacuum between its images, keeping its symmetry, and wasn't tested for distortions or unstable vibrations. Its cell is converged to about 0.3% by its stress, with any steps made between relaxations in fixed cells.", "The space group and the ground state are the bulk crystal's, as are the sizes of the errors in the later notes, though their warnings about the method hold for the layer too.", "The remaining notes are on the crystal's structure and ground state.", "The gap in r²SCAN+rVV10 is typically 20 to 30% too narrow, by our tests."], "caution": "Some of these results are doubtful; see the notes after them.", "values": {"exfoliation_energy_meV_per_Å2": 16.5, "exfoliation_energy_meV_per_atom": 48, "layer_band_gap_eV": 2.12, "layer_gap_is_direct": false, "layer_least_direct_gap_eV": 2.55, "layer_valence_top_at": "Γ", "layer_conduction_bottom_at": "a point 0.8 of the way from Γ to X", "layer_band_gap_hse06_eV": 2.6, "layer_ionisation_energy_eV": 6.25, "layer_electron_affinity_eV": 4.13, "layer_magnetic_order": "none", "layer_thickness_between_outermost_nuclei_Å": 6.69, "layer_strain_when_freed_percent": {"least": -0.2, "greatest": -0.1}, "layer_spacing_in_the_crystal_Å": 8.25, "shortest_contact_between_layers_Å": 3.06}, "structure": {"free_layer": {"layer_group_in_its_standard_setting": "pm2_1n", "cell": {"a": 4.149, "b": 5.616, "gamma": 90.0}, "columns": ["element", "x", "y", "height_Å"], "atoms": [["Y", 0.0, 0.9963, -1.13], ["Y", 0.5, 0.4963, 1.13], ["H", 0.5, 0.2261, -3.345], ["H", 0.0, 0.726, 3.345], ["Se", 0.5, 0.9675, -3.114], ["Se", 0.0, 0.4958, -0.907], ["Se", 0.5, 0.9958, 0.907], ["Se", 0.0, 0.4675, 3.114]], "relaxed_in": "r²SCAN+rVV10"}, "bulk_crystal": {"cell": {"a": 4.153, "b": 8.252, "c": 5.63}, "sites": [["Y", "2a", 0, 0.1354, 0], ["H", "2a", 0, 0.5905, 0.2795], ["Se", "2a", 0, 0.11, 0.5013], ["Se", "2a", 0, 0.6247, 0.5362]], "relaxed_in": "r²SCAN+rVV10", "starting_structure": "a calculated one from the Alexandria database"}}, "ground_state": {"method": "r²SCAN+rVV10", "program": "dft", "energy_above_hull_meV_per_atom": 37, "magnetic_order": "none"}, "notes_on_the_results": {"notes": ["Where the edges lie is less sure than the gap, since other valleys may come close.", "In HSE06, by the DFT code, at the same positions and without spin–orbit coupling, the layer's gap is 2.60 eV, indirect by 0.48 eV. The crystal's gap in HSE06 is 2.43 eV."]}, "run_times": {"this_property": ["r²SCAN+rVV10 single point, 5 runs (8 atoms): from 8 s (24 k-points, cell with vacuum) to 14 s (96 k-points) on 4 vCPUs, summing to 60 s.", "r²SCAN+rVV10 relaxation in a fixed cell, 4 runs (8 atoms, 24 k-points, cell with vacuum): from 16 s to 22 s (both of those: 5 steps) on 4 vCPUs, summing to 78 s.", "r²SCAN+rVV10 single point with band energies (8 atoms, 24 k-points, bands at 57 k-points, cell with vacuum): 10 s on 16 vCPUs (AMD EPYC).", "r²SCAN+rVV10 single point with band energies, 2 runs (8 atoms, 24 k-points, cell with vacuum): 11 s (bands at 10 k-points) and 38 s (bands at 24 k-points) on 4 vCPUs.", "HSE06 single point with band energies (8 atoms, 24 k-points, bands at 4 k-points, cell with vacuum): 15 s on 32 vCPUs (Intel Xeon).", "HSE06 single point with band energies (8 atoms, 64 k-points, bands at 2 k-points): 19 s on 16 vCPUs (AMD EPYC).", "Together these used 28 vCPU-minutes."]}}